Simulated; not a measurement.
{"formula": "K3Y3ZrSe8", "space_group": "R-3m", "property": "Bader charges", "method": {"name": "r²SCAN+rVV10, with Bader's analysis of the density", "program": "our DFT code", "known_error": "In our tests on over 100 crystals, our DFT code's and VASP's mean charges of an element differed by 0.01 e in the median, and by about 0.3 e at most, in perchlorates, where our DFT code's match a calculation with all the electrons."}, "notes": ["Sites are numbered by element in the order of the structure's list, and are given only where an element's atoms differ by 0.05 e or more.", "A Bader charge is not an oxidation state: in a salt it's usually smaller, and in an alloy it also counts how the atoms share the space.", "Our own script averages the atoms' charges, and gives any maximum of the density on a bond between two like atoms of a non-metal or metalloid to those atoms.", "The remaining notes are on the crystal's structure and ground state.", "The gap in r²SCAN+rVV10 is typically 20 to 30% too narrow, by our tests."], "values": {"mean_charges_e": {"K": 0.81, "Y": 1.97, "Zr": 2.1, "Se": -1.3}, "charges_of_unlike_sites_e": {"Se1": -1.37, "Se2": -1.28}, "mean_basin_volumes_Å3": {"K": 21.6, "Y": 15.1, "Zr": 13.7, "Se": 38.7}}, "structure": {"cell": {"a": 8.178, "c": 23.027}, "sites": [["K", "9d", 0.5, 0, 0.5], ["Y", "9e", 0.5, 0, 0], ["Zr", "3a", 0, 0, 0], ["Se", "6c", 0, 0, 0.264], ["Se", "18h", 0.1595, 0.8405, 0.0668]], "relaxed_in": "r²SCAN+rVV10", "starting_structure": "a calculated one from the Alexandria database"}, "ground_state": {"method": "r²SCAN+rVV10", "program": "our DFT code", "energy_above_hull_meV_per_atom": 10, "magnetic_order": "none"}, "notes_on_the_results": {"notes": ["The basins leave out 2% of the cell, where the density is under 0.001 electrons per bohr³."]}, "run_times": {"this_property": ["Our DFT code, r²SCAN+rVV10 single point with Bader charges (15 atoms, 108 k-points): 40 s on 4 vCPUs (Intel Xeon)."]}}